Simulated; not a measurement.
{"formula": "SmOF", "space_group": "Pnma", "property": "infrared spectrum", "method": {"name": "r²SCAN, from the harmonic vibrations at Γ and the Born charges", "program": "our DFT code", "known_error": "In our tests of r²SCAN on 200 measured infrared and Raman lines of 41 crystals, half of the frequencies were within 1.6% and nine in ten within 7%, soft ones worst, but no intensity was compared with a measurement; none of those tests used our PAW files with 4f in the core."}, "notes": ["By symmetry, the optical modes are 6Ag + 3B1g + 6B2g + 3B3g, seen in Raman spectra alone; 5B1u + 2B2u + 5B3u, seen in infrared spectra alone; and 3Au, seen in neither.", "Only a few kinds of bond are examined in naming a mode's motion, so it may also stretch others.", "The lines are at their harmonic, transverse frequencies. Stability away from Γ wasn't calculated. Intensities are areas, averaged over directions and for a mole of the formula as it's written. A relative one has the largest as 100, and is null where symmetry forbids the line. Brackets give the direction of the field that is absorbed. Only the main shares of the kinetic energy are given.", "The remaining notes are on the crystal's structure and ground state.", "Sm is calculated as trivalent, with its 4f electrons held in the core, so their moment and levels are left out. Its PAW file is pslibrary's, regenerated with an added f projector that was set by agreement with VASP.", "Sm's empty 4f level may really lie below the conduction band, and narrow the gap.", "The gap in r²SCAN is usually too narrow, unless a real 4f level lies inside it."], "caution": "Some of these results are doubtful; see the notes after them.", "values": {"infrared_active_lines": 12, "strongest_line_cm-1": 446, "its_intensity_km_per_mol": 298, "total_intensity_km_per_mol": 1628, "highest_polar_longitudinal_frequency_cm-1": 600, "lines": [{"frequency_cm-1": 80, "symmetry": "Au", "relative_intensity": null, "raman_active": false, "kinetic_energy": "Sm 93%"}, {"frequency_cm-1": 101, "symmetry": "B3g", "relative_intensity": null, "raman_active": true, "kinetic_energy": "Sm 97%"}, {"frequency_cm-1": 101, "symmetry": "Ag", "relative_intensity": null, "raman_active": true, "kinetic_energy": "Sm 92%"}, {"frequency_cm-1": 107, "symmetry": "B1g", "relative_intensity": null, "raman_active": true, "kinetic_energy": "Sm 88%"}, {"frequency_cm-1": 117, "symmetry": "B1u (∥ c)", "relative_intensity": 6, "raman_active": false, "kinetic_energy": "Sm 65%, F 26%"}, {"frequency_cm-1": 137, "symmetry": "B3u (∥ a)", "relative_intensity": 26, "raman_active": false, "kinetic_energy": "F 68%, Sm 30%", "motion": "stretches Sm–F"}, {"frequency_cm-1": 158, "symmetry": "Ag", "relative_intensity": null, "raman_active": true, "kinetic_energy": "Sm 92%"}, {"frequency_cm-1": 160, "symmetry": "B2u (∥ b)", "relative_intensity": 83, "raman_active": false, "kinetic_energy": "F 83%", "motion": "stretches Sm–F"}, {"frequency_cm-1": 161, "symmetry": "B1u (∥ c)", "relative_intensity": 25, "raman_active": false, "kinetic_energy": "F 59%, Sm 38%", "motion": "stretches Sm–F"}, {"frequency_cm-1": 180, "symmetry": "B2g", "relative_intensity": null, "raman_active": true, "kinetic_energy": "F 60%, Sm 34%", "motion": "stretches Sm–F"}, {"frequency_cm-1": 185, "symmetry": "Au", "relative_intensity": null, "raman_active": false, "kinetic_energy": "F 98%", "motion": "stretches Sm–F"}, {"frequency_cm-1": 193, "symmetry": "B2g", "relative_intensity": null, "raman_active": true, "kinetic_energy": "Sm 89%"}, {"frequency_cm-1": 210, "symmetry": "Ag", "relative_intensity": null, "raman_active": true, "kinetic_energy": "F 88%", "motion": "stretches Sm–F"}, {"frequency_cm-1": 214, "symmetry": "B1g", "relative_intensity": null, "raman_active": true, "kinetic_energy": "F 87%", "motion": "stretches Sm–F"}, {"frequency_cm-1": 216, "symmetry": "B3u (∥ a)", "relative_intensity": 49, "raman_active": false, "kinetic_energy": "Sm 64%, F 33%"}, {"frequency_cm-1": 226, "symmetry": "B3g", "relative_intensity": null, "raman_active": true, "kinetic_energy": "F 100%", "motion": "stretches Sm–F"}, {"frequency_cm-1": 231, "symmetry": "B2g", "relative_intensity": null, "raman_active": true, "kinetic_energy": "Sm 68%, F 31%"}, {"frequency_cm-1": 272, "symmetry": "B3u (∥ a)", "relative_intensity": 30, "raman_active": false, "kinetic_energy": "F 69%, Sm 19%", "motion": "stretches Sm–F"}, {"frequency_cm-1": 289, "symmetry": "B1u (∥ c)", "relative_intensity": 58, "raman_active": false, "kinetic_energy": "F 77%", "motion": "stretches Sm–F"}, {"frequency_cm-1": 292, "symmetry": "Ag", "relative_intensity": null, "raman_active": true, "kinetic_energy": "F 88%", "motion": "stretches Sm–F"}, {"frequency_cm-1": 336, "symmetry": "B2g", "relative_intensity": null, "raman_active": true, "kinetic_energy": "F 90%", "motion": "stretches Sm–F"}, {"frequency_cm-1": 394, "symmetry": "B3u (∥ a)", "relative_intensity": 69, "raman_active": false, "kinetic_energy": "O 88%", "motion": "stretches Sm–O"}, {"frequency_cm-1": 401, "symmetry": "Au", "relative_intensity": null, "raman_active": false, "kinetic_energy": "O 95%", "motion": "stretches Sm–O"}, {"frequency_cm-1": 421, "symmetry": "Ag", "relative_intensity": null, "raman_active": true, "kinetic_energy": "O 90%", "motion": "stretches Sm–O"}, {"frequency_cm-1": 430, "symmetry": "B2g", "relative_intensity": null, "raman_active": true, "kinetic_energy": "O 95%", "motion": "stretches Sm–O"}, {"frequency_cm-1": 446, "symmetry": "B2u (∥ b)", "relative_intensity": 100, "raman_active": false, "kinetic_energy": "O 89%", "motion": "stretches Sm–O"}, {"frequency_cm-1": 448, "symmetry": "B1u (∥ c)", "relative_intensity": 86, "raman_active": false, "kinetic_energy": "O 84%", "motion": "stretches Sm–O"}, {"frequency_cm-1": 458, "symmetry": "B1g", "relative_intensity": null, "raman_active": true, "kinetic_energy": "O 94%", "motion": "stretches Sm–O"}, {"frequency_cm-1": 462, "symmetry": "Ag", "relative_intensity": null, "raman_active": true, "kinetic_energy": "O 95%", "motion": "stretches Sm–O"}, {"frequency_cm-1": 480, "symmetry": "B3g", "relative_intensity": null, "raman_active": true, "kinetic_energy": "O 98%", "motion": "stretches Sm–O"}, {"frequency_cm-1": 492, "symmetry": "B1u (∥ c)", "relative_intensity": 11, "raman_active": false, "kinetic_energy": "O 83%, F 15%", "motion": "stretches Sm–O"}, {"frequency_cm-1": 540, "symmetry": "B2g", "relative_intensity": null, "raman_active": true, "kinetic_energy": "O 94%", "motion": "stretches Sm–O"}, {"frequency_cm-1": 549, "symmetry": "B3u (∥ a)", "relative_intensity": 3, "raman_active": false, "kinetic_energy": "O 87%", "motion": "stretches Sm–O"}]}, "structure": {"cell": {"a": 6.166, "b": 3.758, "c": 6.846}, "sites": [["Sm", "4c", 0.2232, 0.25, 0.0999], ["O", "4c", 0.35, 0.25, 0.419], ["F", "4c", 0.4783, 0.25, 0.8376]], "relaxed_in": "r²SCAN", "starting_structure": "a calculated one from the Open Quantum Materials Database"}, "ground_state": {"method": "r²SCAN", "program": "our DFT code", "energy_above_hull_meV_per_atom": 35, "magnetic_order_without_4f_moments": "none"}, "notes_on_the_results": {"notes": ["The second strongest line, at 448 cm⁻¹, is 86% as strong as the strongest, so a small error could make them change places.", "The Born charges, as means over directions and each element's atoms, are 3.80 for Sm, −2.37 for O and −1.43 for F.", "The remaining notes are on the crystal's structure and ground state.", "The crystal lies 35 meV per atom above another structure of this formula, one from the Materials Project in space group R-3m."]}, "run_times": {"this_property": ["Our DFT code, r²SCAN DFPT Γ-point phonons, permittivity and Born charges with their ground state (12 atoms, 60 k-points): 2.5 min on 16 vCPUs (Intel Xeon)."]}}